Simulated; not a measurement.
{"formula": "ZrMoSi", "space_group": "Pmmn", "property": "optical response and colour of a metal", "method": {"name": "r²SCAN", "program": "dft", "known_error": "In our tests on 21 metals, its reflectance near 633 nm missed the measured one by 4 percentage points in the median, but by 19 to 28 in copper, TiN and AuAl₂, and in an earlier test by 38 in VN."}, "notes": ["The spectrum is that of independent particles, without local fields or spin–orbit coupling. The free electrons' damping isn't calculated, but taken as 0.1 eV. The transitions between bands are smeared by 0.1 eV, and their lifetimes, which would smooth peaks and dips, are left out.", "A reflectance is a flat surface's at normal incidence, and the colour is that of its mirror reflection in daylight. They and ε are means over polarisations. The film is free-standing and has that mean ε, and the sunlight is AM1.5G. The sphere is far smaller than the wavelength, and a value for a range is a mean over photon energy.", "The lowest plasmon is taken as the first energy at which ε₁ rises through zero with an ε₂ under 2, or under 5 if that zero is sharp. The strongest peak of energy loss can lie far higher. Over 8 eV ε₁ often grazes zero, so the plasmon can be many eV wide, and another zero could have counted. Its energy hasn't been tested against measurement."], "caution": "The crystal's structure or ground state is in some doubt; see the notes after the results.", "values": {"unscreened_plasma_energy_of_free_electrons_eV": 3.89, "least_unscreened_plasma_energy_over_polarisations_eV": 2.64, "polarisation_of_plasmon_and_onset": "along b", "lowest_plasmon_eV": 19.0, "interband_onset_eV": null, "reflectance_percent": {"450 nm": 54, "550 nm": 55, "633 nm": 53, "650 nm": 54}, "permittivity_at_633_nm": {"ε1": 4.9, "ε2": 24}, "interband_ε2": {"0.5 eV": 65, "0.75 eV": 42, "1 eV": 32, "1.25 eV": 30, "1.5 eV": 30, "2 eV": 23, "3 eV": 20, "5 eV": 8.6}, "colour_CIELAB": {"L*": 79, "a*": -2, "b*": 1, "C*": 2}, "sunlight_absorbed_by_an_opaque_piece_percent": 42, "daylight_through_a_10_nm_film_percent": 18, "width_of_hyperbolic_range_eV": 0.0, "absorption_of_a_small_sphere_in_water_um2_per_um3": {"400 to 700 nm": 11, "700 to 1350 nm": 4.5}, "mean_interband_ε2_from_800_to_2500_nm": 37}, "structure": {"origin_choice": 2, "cell": {"a": 3.459, "b": 4.083, "c": 7.243}, "sites": [["Zr", "2a", 0.25, 0.25, 0.1445], ["Mo", "2b", 0.25, 0.75, 0.5074], ["Si", "2a", 0.25, 0.25, 0.7559]], "relaxed_in": "r²SCAN", "starting_structure": "a calculated one from the Alexandria database"}, "ground_state": {"method": "r²SCAN", "program": "dft", "energy_above_hull_meV_per_atom": 77, "magnetic_order": "none"}, "notes_on_the_results": {"notes": ["The free electrons' plasma energy is 3.89 eV (4.3 along a, 4.4 along b and 2.6 along c). The plasmon is given for light polarised along b, where the crystal conducts best. That polarisation's ε₁ first rises through zero at 1.22 eV, but with an ε₂ of 23 that is too damped to count as a plasmon. The lowest zero that is sharp, or has little loss, is the plasmon at 19.00 eV.", "Up to 8 eV, the mean ε₂ of the transitions between bands has a local peak of 9.1 at 6.6 eV. For light polarised along b, the ε₂ of the transitions between bands is already over 1 at 0.3 eV, the lowest energy that is looked at, so no onset is given. A clear window, in which it stays under 1 just above the plasmon, is looked for only where the plasmon lies under 5 eV.", "At 633 nm, depending on the polarisation, it reflects 52% along a, 49% along b and 59% along c, a contrast of 10 points.", "The absorption of a small sphere of it in water has no strong, clear peak between 0.5 and 5 eV, but rises to 59 μm² per μm³ by 5 eV. The sphere's plasmon needs ε₁ near −3.5 and a small ε₂.", "From 2.14 eV to 3.27 eV, ε₁ is negative for one polarisation and positive for another, and that is the widest of several such stretches. But to count as hyperbolic it has to be larger in size than ε₂ in both, and no such range is 0.05 eV wide. Within that stretch it comes nearest at 2.56 eV, where ε is 2.3 + 23i along a, 7.0 + 23i along b and −5.0 + 20i along c.", "The remaining notes are on the crystal's structure and ground state.", "The crystal lies 77 meV per atom above another structure of this formula, one from the Materials Project in space group Pnma."]}, "run_times": {"this_property": ["r²SCAN single point with independent-particle optics (6 atoms, 576 k-points, 288-point k-mesh for the optics, 83 bands, k·p interpolation between the k-points): 79 s on 4 vCPUs (Intel Xeon)."]}}